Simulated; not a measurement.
{"formula": "La2Ir4AuSn3", "space_group": "P-4m2", "property": "Mössbauer parameters", "of": {"nucleus": "119Sn"}, "method": {"name": "r²SCAN", "program": "dft", "known_error": "In our tests its isomer shifts missed 27 measured ones by 0.12 mm/s on average, and its splittings were typically a quarter off, and too large for tin(II)."}, "notes": ["The parameters are for atoms at rest. Velocities are for the γ ray of 23.87 keV. The splitting has the sign of eQVzz, for the excited level's tabulated quadrupole moment Q of −132 mb (Stone, IAEA, INDC(NDS)-0833, 2021). A site's number counts its element's sites in the structure's order.", "The isomer shift is against CaSnO₃ or SnO₂, from the density at the nucleus by a straight line that is fitted to the measured shifts of 27 sites. How well it ranks similar crystals hasn't been tested.", "Spin–orbit coupling is left out, which can move the gradients at and beside Ir, Au and Sn. In our tests it moved some heavy elements' by next to nothing, and Bi's in Bi₂Se₃ by over half."], "values": {"sites": {"Sn1": {"isomer_shift_mm_per_s": 1.78, "quadrupole_splitting_mm_per_s": 0.9, "Vzz_1e21_V_per_m2": -10.9, "asymmetry": 0, "Vzz_axis": "along c"}, "Sn2": {"isomer_shift_mm_per_s": 1.46, "quadrupole_splitting_mm_per_s": 0.65, "Vzz_1e21_V_per_m2": -7.85, "asymmetry": 0.08, "Vzz_axis": "along c (towards a neighbouring Ir)"}}, "mean_isomer_shift_mm_per_s": 1.57}, "structure": {"cell": {"a": 4.379, "c": 11.249}, "sites": [["La", "2g", 0, 0.5, 0.2558], ["Ir", "1a", 0, 0, 0], ["Ir", "1b", 0.5, 0.5, 0], ["Ir", "2g", 0, 0.5, 0.6425], ["Au", "1c", 0.5, 0.5, 0.5], ["Sn", "1d", 0, 0, 0.5], ["Sn", "2g", 0, 0.5, 0.8724]], "relaxed_in": "r²SCAN", "starting_structure": "a calculated one from the Alexandria database"}, "ground_state": {"method": "r²SCAN", "program": "dft", "energy_above_hull_meV_per_atom": 77, "magnetic_order": "none"}, "notes_on_the_results": {"notes": ["By Löwdin's projections, Sn1's valence shell holds 1.46 s and 2.78 p electrons, of which the p orbital along the axis of Vzz holds 0.96 electrons, and the two across it 0.91 each on average; Sn2's valence shell holds 1.34 s and 2.86 p electrons, of which the p orbital along the axis of Vzz holds 0.98 electrons, and the two across it 0.94 each on average. These counts move charge from anions to cations, so they compare only between sites with like neighbours, and to about 0.03 electron. In our tests an imbalance of under 0.2 electron followed the gradient poorly. In a few test crystals an s electron was worth about +3.6 mm/s of shift, and a p electron −0.4."]}, "run_times": {"this_property": ["r²SCAN single point with electric field gradients (10 atoms, 1,690 k-points): 27 s on 16 vCPUs (Intel Xeon).", "r²SCAN single point with electric field gradients (10 atoms, 864 k-points): 91 s on 4 vCPUs (Intel Xeon).", "r²SCAN single point (10 atoms, 384 k-points): 36 s on 4 vCPUs (AMD EPYC).", "Together these used 16 vCPU-minutes."]}}